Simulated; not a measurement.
{"formula": "BaPd5In2", "space_group": "Immm", "property": "optical response and colour of a metal", "method": {"name": "r²SCAN", "program": "dft", "known_error": "In our tests on 21 metals, its reflectance near 633 nm missed the measured one by 4 percentage points in the median, but by 19 to 28 in copper, TiN and AuAl₂, and in an earlier test by 38 in VN."}, "notes": ["The spectrum is that of independent particles, without local fields or spin–orbit coupling. The free electrons' damping isn't calculated, but taken as 0.1 eV. The transitions between bands are smeared by 0.1 eV, and their lifetimes, which would smooth peaks and dips, are left out.", "A reflectance is a flat surface's at normal incidence, and the colour is that of its mirror reflection in daylight. They and ε are means over polarisations. The film is free-standing and has that mean ε, and the sunlight is AM1.5G. The sphere is far smaller than the wavelength, and a value for a range is a mean over photon energy.", "The lowest plasmon is taken as the first energy at which ε₁ rises through zero with an ε₂ under 2, or under 5 if that zero is sharp."], "values": {"unscreened_plasma_energy_of_free_electrons_eV": 4.0, "least_unscreened_plasma_energy_over_polarisations_eV": 3.38, "polarisation_of_plasmon_and_onset": "along b", "lowest_plasmon_eV": null, "interband_onset_eV": null, "reflectance_percent": {"450 nm": 57, "550 nm": 59, "633 nm": 60, "650 nm": 60}, "permittivity_at_633_nm": {"ε1": -4.4, "ε2": 23}, "interband_ε2": {"0.5 eV": 56, "0.75 eV": 34, "1 eV": 23, "1.25 eV": 24, "1.5 eV": 24, "2 eV": 22, "3 eV": 9.5, "5 eV": 4.1}, "plasmonic_quality_−ε1/ε2_at_633_nm": 0.19, "colour_CIELAB": {"L*": 81, "a*": 2, "b*": 2, "C*": 2}, "sunlight_absorbed_by_an_opaque_piece_percent": 40, "daylight_through_a_10_nm_film_percent": 24, "width_of_hyperbolic_range_eV": 0.0, "absorption_of_a_small_sphere_in_water_um2_per_um3": {"400 to 700 nm": 18, "700 to 1350 nm": 5.7}, "mean_interband_ε2_from_800_to_2500_nm": 30}, "structure": {"cell": {"a": 4.175, "b": 7.144, "c": 11.086}, "sites": [["Ba", "2a", 0, 0, 0], ["Pd", "2d", 0.5, 0, 0.5], ["Pd", "8l", 0, 0.1924, 0.371], ["In", "4j", 0.5, 0, 0.264]], "relaxed_in": "r²SCAN", "starting_structure": "a calculated one from the Alexandria database"}, "ground_state": {"method": "r²SCAN", "program": "dft", "energy_above_hull_meV_per_atom": 103, "magnetic_order": "none"}, "notes_on_the_results": {"notes": ["The free electrons' plasma energy is 4.00 eV (3.4 along a, 4.6 along b and 3.9 along c). The plasmon is given for light polarised along b, where the crystal conducts best. That polarisation's ε₁ first rises through zero at 1.37 eV, but with an ε₂ of 15 that is too damped to count as a plasmon. That polarisation has no plasmon up to 24 eV.", "For light polarised along b, the ε₂ of the transitions between bands is already over 1 at 0.3 eV, the lowest energy that is looked at, so no onset is given.", "At 633 nm, depending on the polarisation, it reflects 60% along a, 58% along b and 63% along c, a contrast of 4 points by the unrounded values.", "The absorption of a small sphere of it in water has no strong, clear peak between 0.5 and 5 eV, but rises to 108 μm² per μm³ by 5 eV. The sphere's plasmon needs ε₁ near −3.5 and a small ε₂.", "From 6.71 eV to 7.67 eV, ε₁ is negative for one polarisation and positive for another, and that is the widest of several such stretches. But to count as hyperbolic it has to be larger in size than ε₂ in both, and no such range is 0.05 eV wide. Within that stretch it comes nearest at 7.20 eV, where ε is 0.08 + 2.9i along a, −0.48 + 3.1i along b and 0.50 + 2.6i along c."]}, "run_times": {"this_property": ["r²SCAN single point with independent-particle optics (8 atoms, 384 k-points, 96-point k-mesh for the optics, 142 bands, k·p interpolation between the k-points): 60 s on 4 vCPUs (AMD EPYC)."]}}